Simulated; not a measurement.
{"material": "amorphous SiO₂/largely crystalline HfO₂ with an oxide layer of 75% Pm and 25% W", "family": "dipole layers between amorphous silica and largely crystalline hafnia", "design": {"dopant": "W", "codopant": "Pm", "share": 75}, "added_cations_1e14_per_cm2": {"Pm": 5.44, "W": 1.81}, "method": "Learned potentials made this structure. NEP89 quenched the two films, and PET-MAD relaxed them, and then, with every mass set to 25 u, melted the middle of the stack at 5000 K, held it at 3200 K for 4.5 ps, cooled it to 1400 K in 9 ps and then to 100 K, and relaxed it. r²SCAN in our DFT code at 500 eV (PAW, Γ point, dipole correction) then relaxed it for up to 12 steps, towards 0.12 eV/Å. Atoms tagged 0 stayed where the potentials put them, and those tagged 2 moved as one body. The undoped stacks' and crystalline oxides' values were calculated beforehand in our DFT code, with the same PAW files. A threshold shift is the vacuum step of a blank, which is the same stack with a layer of HfO₂, less this stack's. The learned potential is poor for open 4f shells, so it melted La in place of Pm, and only the DFT relaxation tells the two apart. There Pm is trivalent, with its 4f electrons held in the core, so their levels are left out of the gap.", "check_against_measurements": "This method missed its check: for six elements, differences between mean shifts were 0.32 V off, where 0.25 was allowed and predicting no change gives 0.44. That supports a large change's direction, and not its size. The other quantities are unchecked. No measured shift was compared for Pm. No measured shift was compared for W.", "limits": "There is no silicon channel, gate metal or fixed charge, and the layer was put at the interface by hand. The potentials have no explicit long-range electrostatics. PET-MAD's energies favour large dipoles more than r²SCAN's do, so it probably exaggerates differences between layers. The slab's free faces can set its gap. The melt's height is fixed by an assumed volume for each oxide, which the added thickness mostly repeats.", "note": "This is one small glass. Its step scatters from glass to glass by 0.6 to 1.2 V, depending on the layer, so only the mean of many is a prediction. A state's shares are as our DFT code divides it among the atoms, and another division would give other shares.", "caution": "Some of these results are doubtful; see the notes after them.", "zero_of_the_shifts": "The blank only adds HfO₂ to HfO₂, which should shift nothing, yet its vacuum step lies 0.26 ± 0.05 V from that of the stack with no layer, for an unknown cause. So the zero of these shifts is unsure by about that much, and those from the blank were mostly more negative than the measured ones.", "threshold_shift_of_all_cells_V": {"mean": -0.418, "standard_error": 0.075, "cells": 128, "mean_from_the_stack_with_no_layer": -0.153}, "r2SCAN": {"vacuum_step_hafnia_less_silica_eV": -0.554, "slab_gap_eV": 3.28, "highest_filled_state_shares": {"O": 0.94, "Si": 0.0, "Hf": 0.05, "Pm": 0.01, "W": 0.0}, "lowest_empty_state_shares": {"O": 0.37, "Si": 0.0, "Hf": 0.03, "Pm": 0.02, "W": 0.57}, "threshold_shift_V": -1.445, "largest_force_left_eV_per_angstrom": 1.36, "dopants": {"Pm": {"effective_coordination_number": 5.12, "oxygen_bond_angstrom": 2.359, "share_of_its_oxygens_on_Si": 0.23, "share_of_its_oxygens_on_Hf": 0.63}, "W": {"effective_coordination_number": 4.48, "oxygen_bond_angstrom": 1.83, "share_of_its_oxygens_on_Si": 0.2, "share_of_its_oxygens_on_Hf": 0.3}}, "Si_O_Si_bridges": 45, "oxygens_on_one_Si": 6, "O_O_bonds": 0}, "HSE06_on_that_structure": {"vacuum_step_hafnia_less_silica_eV": -0.629, "slab_gap_eV": 4.383}, "structure_from_the_learned_potentials": {"cell_angstrom": [10.5, 10.5, 29.0], "elements": "O O O O Si O O Si O O O Si O O Si O O Si O O O O O O O O O O Si O Si O Si O O Si O Si O O O O Si O Si O O Si O O Si Si Si O O Si O O O O O Si Si O Si Si O Si Si Si O O O O O O O O O O O Hf Hf O Hf Hf O O O O O O O O O O O O O Hf O Hf O Hf O O O Hf O O O O Hf O O O O O Hf O Hf O Hf Hf Hf Hf Hf Hf Hf Hf O O O Hf Hf O O Hf O O O Hf O Hf O Pm O O O O O O Pm Pm O O O Pm W Pm O O Pm W O O O", "tags": "10111101010011110011001101001001100010001001010101010111000000010100100111211111222121211122212122222212121112221111221211211111212212222222111211111111111111111111111", "positions_angstrom": [[1.413, 2.043, 9.571], [8.316, 8.392, 5.198], [4.444, 7.652, 11.75], [1.835, 0.69, 11.758], [2.554, 1.707, 10.692], [0.079, 6.31, 14.997], [6.318, 6.711, 5.019], [3.208, 4.702, 10.934], [1.421, 1.264, 5.273], [6.21, 1.255, 9.964], [6.534, 1.057, 5.698], [5.37, 5.598, 5.711], [5.385, 9.322, 10.038], [3.929, 4.994, 9.476], [8.504, 9.361, 11.225], [9.952, 3.758, 12.538], [9.181, 1.003, 5.339], [1.27, 0.757, 8.57], [7.396, 10.358, 11.899], [7.908, 2.435, 11.534], [0.269, 9.429, 5.474], [5.67, 9.144, 5.506], [8.435, 7.797, 11.798], [3.911, 7.443, 9.068], [2.613, 5.385, 7.314], [5.18, 6.705, 14.232], [7.86, 4.992, 7.875], [8.038, 2.604, 7.056], [4.138, 6.7, 13.023], [3.978, 0.631, 5.474], [2.709, 4.539, 5.93], [9.028, 6.347, 9.657], [5.009, 7.781, 10.246], [3.137, 3.019, 6.227], [5.168, 0.045, 7.771], [8.206, 8.943, 8.098], [1.106, 9.972, 9.528], [0.126, 0.5, 5.857], [1.202, 4.577, 5.338], [2.591, 0.856, 7.643], [3.194, 3.067, 11.284], [9.595, 8.329, 7.52], [6.825, 8.054, 5.781], [6.402, 6.901, 10.232], [2.78, 1.459, 6.142], [3.711, 0.834, 9.977], [8.992, 4.563, 5.536], [7.879, 6.561, 10.802], [10.44, 6.802, 5.546], [4.052, 5.176, 12.329], [10.389, 5.257, 6.018], [0.975, 9.891, 11.173], [3.793, 6.082, 8.155], [9.879, 10.123, 11.537], [9.374, 3.813, 9.871], [6.704, 1.358, 11.499], [3.939, 5.173, 5.042], [8.042, 10.459, 7.533], [7.034, 8.044, 7.41], [0.086, 0.824, 7.469], [4.993, 6.322, 7.112], [9.786, 8.22, 5.904], [7.77, 4.099, 6.526], [8.203, 9.108, 9.674], [9.235, 4.966, 8.745], [5.075, 0.247, 9.366], [6.305, 4.276, 5.867], [5.329, 0.082, 6.148], [8.787, 3.772, 11.408], [7.97, 1.132, 6.421], [10.423, 5.112, 7.653], [1.335, 8.452, 11.684], [4.362, 6.889, 20.304], [8.709, 1.665, 17.611], [5.767, 6.964, 23.926], [9.857, 6.682, 20.328], [4.527, 3.585, 20.362], [8.195, 8.999, 18.804], [1.808, 3.307, 19.39], [7.75, 5.71, 14.952], [8.529, 1.712, 22.164], [1.809, 8.709, 23.553], [4.396, 10.461, 22.454], [4.697, 10.374, 20.404], [9.643, 3.462, 22.453], [5.538, 5.356, 19.721], [5.808, 5.207, 21.97], [6.93, 6.913, 19.798], [6.856, 3.213, 19.272], [5.666, 4.006, 15.47], [8.209, 6.958, 23.979], [2.957, 10.46, 23.977], [3.28, 5.211, 22.165], [0.99, 1.364, 17.861], [0.516, 6.962, 23.925], [9.749, 3.324, 20.324], [5.767, 3.46, 23.928], [0.559, 8.708, 21.968], [2.957, 3.46, 23.981], [1.809, 5.21, 23.553], [8.208, 10.46, 23.977], [7.061, 8.709, 23.554], [5.14, 9.174, 18.123], [1.809, 1.708, 23.553], [9.806, 5.112, 18.1], [0.557, 5.211, 21.967], [9.808, 0.468, 20.045], [8.677, 7.078, 18.762], [6.994, 0.554, 19.776], [3.28, 1.711, 22.164], [8.531, 8.709, 22.164], [8.529, 5.211, 22.163], [5.933, 5.899, 15.884], [4.174, 1.583, 18.228], [2.052, 10.282, 19.93], [10.08, 7.666, 17.248], [8.208, 3.462, 23.98], [5.807, 1.702, 21.971], [0.954, 5.648, 16.785], [0.557, 1.701, 21.969], [2.519, 2.575, 17.479], [8.594, 9.202, 15.368], [7.06, 1.708, 23.555], [6.322, 9.066, 19.741], [4.505, 0.108, 16.698], [0.508, 4.987, 19.816], [1.091, 1.402, 19.97], [8.433, 1.926, 19.534], [4.394, 3.461, 22.457], [5.335, 1.793, 19.857], [2.957, 6.96, 23.978], [5.808, 8.708, 21.97], [10.381, 3.77, 15.886], [9.646, 10.461, 22.452], [7.06, 5.21, 23.555], [3.28, 8.71, 22.163], [0.517, 3.462, 23.923], [4.395, 6.962, 22.454], [5.767, 10.461, 23.926], [0.516, 10.46, 23.925], [1.019, 9.035, 14.766], [8.884, 7.256, 15.602], [5.29, 5.484, 17.798], [9.646, 6.961, 22.451], [4.119, 9.368, 15.013], [0.699, 6.55, 12.619], [3.289, 1.595, 15.835], [8.442, 2.729, 14.525], [0.02, 1.205, 14.568], [6.094, 0.893, 15.911], [7.519, 6.78, 17.073], [1.67, 3.353, 13.894], [8.026, 3.648, 16.543], [9.974, 10.13, 17.296], [7.922, 5.16, 11.635], [1.775, 5.37, 11.046], [2.744, 7.182, 13.712], [7.66, 0.574, 14.39], [2.545, 8.508, 15.407], [4.162, 2.9, 14.137], [1.655, 6.168, 18.715], [2.515, 9.501, 17.008], [2.85, 8.341, 19.238], [10.46, 2.927, 14.272], [5.734, 1.616, 12.742], [2.533, 6.972, 16.351], [2.372, 4.285, 16.578]]}, "structure_after_r2SCAN": {"cell_angstrom": [10.5, 10.5, 29.0], "elements": "O O O O Si O O Si O O O Si O O Si O O Si O O O O O O O O O O Si O Si O Si O O Si O Si O O O O Si O Si O O Si O O Si Si Si O O Si O O O O O Si Si O Si Si O Si Si Si O O O O O O O O O O O Hf Hf O Hf Hf O O O O O O O O O O O O O Hf O Hf O Hf O O O Hf O O O O Hf O O O O O Hf O Hf O Hf Hf Hf Hf Hf Hf Hf Hf O O O Hf Hf O O Hf O O O Hf O Hf O Pm O O O O O O Pm Pm O O O Pm W Pm O O Pm W O O O", "tags": "10111101010011110011001101001001100010001001010101010111000000010100100111211111222121211122212122222212121112221111221211211111212212222222111211111111111111111111111", "positions_angstrom": [[1.417, 1.994, 9.614], [8.316, 8.392, 5.198], [4.337, 7.602, 11.645], [1.904, 0.502, 11.698], [2.584, 1.592, 10.688], [0.071, 5.956, 14.618], [6.318, 6.711, 5.019], [3.227, 4.576, 10.806], [1.421, 1.264, 5.273], [6.281, 1.18, 9.97], [6.534, 1.057, 5.698], [5.37, 5.598, 5.711], [5.426, 9.277, 10.019], [4.007, 4.947, 9.404], [8.544, 9.295, 11.223], [10.033, 3.807, 12.356], [9.181, 1.003, 5.339], [1.27, 0.757, 8.57], [7.475, 10.299, 11.972], [8.039, 2.305, 11.505], [0.269, 9.429, 5.474], [5.67, 9.144, 5.506], [8.477, 7.721, 11.742], [3.88, 7.444, 9.033], [2.613, 5.385, 7.314], [4.988, 6.667, 14.069], [7.86, 4.992, 7.875], [8.038, 2.604, 7.056], [4.026, 6.578, 12.836], [3.978, 0.631, 5.474], [2.709, 4.539, 5.93], [9.051, 6.308, 9.694], [4.998, 7.754, 10.197], [3.137, 3.019, 6.227], [5.168, 0.045, 7.771], [8.206, 8.943, 8.098], [1.12, 9.923, 9.443], [0.126, 0.5, 5.857], [1.202, 4.577, 5.338], [2.591, 0.856, 7.643], [3.286, 2.954, 11.207], [9.595, 8.329, 7.52], [6.825, 8.054, 5.781], [6.383, 6.863, 10.207], [2.78, 1.459, 6.142], [3.745, 0.768, 9.933], [8.992, 4.563, 5.536], [7.838, 6.491, 10.798], [10.44, 6.802, 5.546], [4.065, 5.058, 12.183], [10.389, 5.257, 6.018], [1.013, 9.74, 11.076], [3.793, 6.082, 8.155], [9.944, 10.01, 11.488], [9.337, 3.746, 9.783], [6.794, 1.279, 11.498], [3.939, 5.173, 5.042], [8.042, 10.459, 7.533], [7.034, 8.044, 7.41], [0.086, 0.824, 7.469], [4.993, 6.322, 7.112], [9.786, 8.22, 5.904], [7.77, 4.099, 6.526], [8.184, 9.104, 9.672], [9.235, 4.966, 8.745], [5.123, 0.206, 9.366], [6.305, 4.276, 5.867], [5.329, 0.082, 6.148], [8.792, 3.711, 11.33], [7.97, 1.132, 6.421], [10.423, 5.112, 7.653], [1.353, 8.269, 11.444], [4.404, 6.755, 19.701], [8.73, 1.458, 16.999], [5.802, 6.745, 23.323], [9.955, 6.458, 19.769], [4.624, 3.387, 19.747], [8.107, 8.789, 18.195], [1.878, 3.068, 18.843], [7.673, 6.352, 14.182], [8.565, 1.494, 21.561], [1.845, 8.491, 22.949], [4.431, 10.242, 21.85], [4.693, 10.195, 19.796], [9.679, 3.244, 21.85], [5.551, 5.222, 19.137], [5.843, 4.988, 21.367], [6.989, 6.709, 19.272], [6.946, 2.988, 18.537], [6.003, 3.967, 15.013], [8.244, 6.74, 23.375], [2.992, 10.242, 23.374], [3.316, 4.992, 21.562], [0.959, 1.196, 17.348], [0.552, 6.744, 23.321], [9.749, 3.102, 19.717], [5.802, 3.241, 23.325], [0.594, 8.49, 21.364], [2.993, 3.241, 23.377], [1.844, 4.991, 22.949], [8.244, 10.241, 23.374], [7.097, 8.49, 22.951], [4.972, 8.895, 17.528], [1.845, 1.489, 22.95], [9.94, 4.896, 17.569], [0.593, 4.992, 21.363], [9.86, 0.22, 19.435], [8.771, 6.925, 18.284], [6.992, 0.312, 19.18], [3.316, 1.493, 21.561], [8.567, 8.491, 21.56], [8.564, 4.993, 21.559], [6.13, 5.84, 15.373], [4.022, 1.367, 17.703], [1.974, 9.861, 19.184], [10.231, 7.563, 16.893], [8.243, 3.243, 23.377], [5.843, 1.484, 21.367], [1.125, 5.413, 16.307], [0.592, 1.483, 21.365], [2.441, 2.44, 16.872], [8.688, 9.242, 15.197], [7.095, 1.49, 22.951], [6.242, 8.832, 19.141], [4.372, -0.073, 16.147], [0.611, 4.713, 19.295], [1.205, 1.085, 19.383], [8.453, 1.648, 18.957], [4.43, 3.243, 21.854], [5.362, 1.593, 19.216], [2.993, 6.741, 23.375], [5.844, 8.489, 21.367], [10.792, 3.373, 15.738], [9.681, 10.242, 21.848], [7.096, 4.991, 22.952], [3.316, 8.492, 21.56], [0.552, 3.244, 23.319], [4.431, 6.744, 21.85], [5.803, 10.243, 23.323], [0.552, 10.242, 23.321], [0.651, 8.612, 14.229], [9.099, 7.277, 15.121], [5.342, 5.546, 17.257], [9.681, 6.742, 21.848], [3.768, 9.24, 14.473], [0.652, 6.364, 12.3], [3.294, 1.478, 15.287], [8.638, 2.838, 14.385], [0.014, 1.03, 14.071], [6.001, 0.622, 15.572], [7.935, 6.097, 16.555], [1.749, 3.178, 13.514], [8.374, 3.726, 16.422], [10.033, 9.896, 17.0], [7.842, 5.045, 11.54], [1.777, 5.202, 10.836], [2.567, 6.915, 13.427], [7.821, 0.66, 14.404], [2.252, 8.373, 14.934], [4.249, 2.993, 13.879], [1.781, 5.902, 18.238], [2.146, 9.397, 16.462], [2.852, 7.957, 18.465], [10.562, 2.777, 13.996], [5.813, 1.638, 12.695], [2.513, 6.95, 16.01], [2.707, 4.219, 16.037]]}, "notes_on_the_results": {"known_limit": "Where our DFT code holds a lanthanide's 4f shell in the core, it uses pslibrary's PAW files with an added f projector. That projector was set by agreement with VASP, so a repeat in VASP isn't wholly independent. "}, "run_times": ["melt and quench of 2 cells with the learned potential PET-MAD, 64 runs (167 atoms): 3,200 to 5,192 s each on 4 vCPUs (AMD EPYC, Intel Xeon).", "r²SCAN relaxation in our DFT code, 128 runs (167 atoms): 168 to 844 s each on 16 vCPUs (AMD EPYC, Intel Xeon).", "HSE06 single point in our DFT code, 4 runs (167 atoms): 476 to 1,114 s each on 16 vCPUs (AMD EPYC, Intel Xeon)."]}